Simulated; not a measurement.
{"formula": "Nb3Rh4Cu", "space_group": "Pmma", "property": "orbital make-up of the electronic states", "method": {"name": "r²SCAN, with Löwdin's projections of the states", "program": "our DFT code", "known_error": "In our tests on 61 crystals, our DFT code and VASP agreed within 0.05 eV on a centre and 1 point on a share nine times in ten, but another choice of orbitals often changes a share by 10 to 60% of itself, and typically moves a centre by 0.1 eV, or by 0.3 for an early metal's d and 0.7 for a metal's p."}, "notes": ["Our DFT code projects the states on free atoms' orbitals, made orthogonal by Löwdin's method, and our own script averages over energy, so counts and shares are approximate.", "A shell's centre is the mean energy of the middle 80% of its filled states, over all its element's atoms, and its marks are the means around their 10% and 90% points. Its count includes its share of the bonds, so a formally empty shell has one too.", "Energies are from the Fermi level, and states are counted down to −12 eV, or −17 for Nb 4d. A shell may have gaps between its marks, so its centre is a mean and needn't be a level. Weight in a distant band can pull a mark far out, and the centre too.", "Densities of states are of both spins, and are converged to about 5%, except beside narrow peaks and in dips. Those at the Fermi level are averaged over about 0.1 eV, so beside a steep edge they take in its tail.", "The rest of the states lies in shells that aren't named, such as most elements' outer s, or in no orbital, as between the atoms. Most metals' empty p shells aren't projected on, so their neighbours' counts and shares take in part of that weight."], "structure": {"cell": {"a": 8.95, "b": 5.63, "c": 4.737}, "sites": [["Nb", "2a", 0, 0, 0], ["Nb", "2e", 0.25, 0, 0.3874], ["Nb", "2f", 0.25, 0.5, 0.3384], ["Rh", "4h", 0, 0.2552, 0.5], ["Rh", "4k", 0.25, 0.2586, 0.8641], ["Cu", "2b", 0, 0.5, 0]], "relaxed_in": "r²SCAN", "starting_structure": "a calculated one from the Alexandria database"}, "values": {"filled_shells": {"Nb 4d": {"electrons_per_atom": 4.1, "centre_eV": -2.73, "lower_mark_eV": -5.0, "upper_mark_eV": -0.4}, "Rh 4d": {"electrons_per_atom": 8.3, "centre_eV": -2.97, "lower_mark_eV": -4.8, "upper_mark_eV": -1.0}, "Cu 3d": {"electrons_per_atom": 9.7, "centre_eV": -3.0, "lower_mark_eV": -4.4, "upper_mark_eV": -1.7}}, "states_at_the_fermi_level_per_eV_per_atom": 0.62, "mean_states_per_eV_per_atom_in_ranges_from_the_fermi_level": {"−1.5 to 0 eV": 0.97, "−0.3 to 0 eV": 0.72, "0 to 0.3 eV": 0.54, "0 to 1.5 eV": 0.66}, "shares_at_the_fermi_level_percent": {"Nb 4d": 48, "Rh 4d": 37, "Cu 3d": 3, "the rest": 12}, "states_at_the_fermi_level_per_eV_per_atom_of_its_element": {"Nb 4d": 0.8, "Rh 4d": 0.46, "Cu 3d": 0.15}}, "ground_state": {"method": "r²SCAN", "program": "our DFT code", "energy_above_hull_meV_per_atom": 29, "magnetic_order": "none"}, "notes_on_the_results": {"notes": ["Within 1.5 eV of the Fermi level the density of states, per eV and atom and averaged over about 0.1 eV, is highest (1.11) at −0.70 eV. Within 1.5 eV of the Fermi level it is lowest (0.52) at +0.20 eV."]}, "run_times": {"this_property": ["Our DFT code, r²SCAN single point with density of states (16 atoms, 224 k-points, 1,344-point k-mesh for the density of states): 2.0 min on 16 vCPUs (Intel Xeon)."]}}